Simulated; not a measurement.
{"formula": "Ca2AuGa7", "space_group": "P-4m2", "property": "electric field gradients and quadrupole couplings", "method": {"name": "r²SCAN", "program": "dft", "known_error": "These runs use's own PAW data, which differ from the ground state's."}, "notes": ["The gradients are for atoms at rest. Vzz is the tensor's principal value of largest size. A coupling is the size of eQVzz/h, for the isotope's tabulated quadrupole moment Q (Stone, IAEA, INDC(NDS)-0833, 2021). A site's number counts its element's sites in the structure's order.", "Spin–orbit coupling is left out, which can move the gradients at and beside Au. In our tests it moved some heavy elements' by next to nothing, and Bi's in Bi₂Se₃ by over half."], "caution": "Some of these results are doubtful; see the notes after them.", "values": {"sites": {"Ca": {"Vzz_1e21_V_per_m2": 0.67, "asymmetry": 0.88, "isotope": "43Ca", "quadrupole_coupling_size_MHz": 0.658, "highest_NQR_line_MHz": 0.129}, "Au": {"Vzz_1e21_V_per_m2": -14.5, "asymmetry": 0.0, "Vzz_axis": "along c", "isotope": "197Au", "quadrupole_coupling_size_MHz": 192, "highest_NQR_line_MHz": 96.1}, "Ga1": {"Vzz_1e21_V_per_m2": -5.92, "asymmetry": 0.0, "isotope": "69Ga", "quadrupole_coupling_size_MHz": 24.5, "highest_NQR_line_MHz": 12.2}, "Ga2": {"Vzz_1e21_V_per_m2": -5.35, "asymmetry": 0.0, "isotope": "69Ga", "quadrupole_coupling_size_MHz": 22.1, "highest_NQR_line_MHz": 11.1}, "Ga3": {"Vzz_1e21_V_per_m2": -5.73, "asymmetry": 0.0, "isotope": "69Ga", "quadrupole_coupling_size_MHz": 23.7, "highest_NQR_line_MHz": 11.9}, "Ga4": {"Vzz_1e21_V_per_m2": -3.52, "asymmetry": 0.13, "isotope": "69Ga", "quadrupole_coupling_size_MHz": 14.6, "highest_NQR_line_MHz": 7.3}, "Ga5": {"Vzz_1e21_V_per_m2": 2.01, "asymmetry": 0.95, "isotope": "69Ga", "quadrupole_coupling_size_MHz": 8.33, "highest_NQR_line_MHz": 4.75}}}, "structure": {"cell": {"a": 4.258, "c": 10.882}, "sites": [["Ca", "2g", 0, 0.5, 0.2455], ["Au", "1a", 0, 0, 0], ["Ga", "1b", 0.5, 0.5, 0], ["Ga", "1c", 0.5, 0.5, 0.5], ["Ga", "1d", 0, 0, 0.5], ["Ga", "2g", 0, 0.5, 0.6364], ["Ga", "2g", 0, 0.5, 0.8625]], "relaxed_in": "r²SCAN", "starting_structure": "a calculated one from the Alexandria database"}, "ground_state": {"method": "r²SCAN", "program": "dft", "energy_above_hull_meV_per_atom": 24, "magnetic_order": "none"}, "notes_on_the_results": {"notes": ["By Löwdin's projections in the DFT code, Au's d orbitals hold 9.58 electrons, and dxy + dx²−y² − (dxz + dyz)/2 − dz² is +0.02, with z along the axis of Vzz. These counts move charge from anions to cations, so they compare only between sites with like neighbours, and to about 0.03 electron. A positive imbalance makes Vzz more positive, but uneven p orbitals, which aren't counted, often outweigh it.", "The gradient at Au is less sure than the known error says. Those of linear gold(I) were 11 to 38% too small, and those of square-planar gold(III) up to 1.9 mm/s off, most of all where the measured one is near zero.", "At Ca, Ga1, Ga2, Ga3, Ga4 and Ga5, a coarser mesh of k-points may change the gradient by up to a quarter, or by 0.04 × 10²¹ V/m² where it is small.", "Where the asymmetry is near 1, Vzz's sign and axis say little.", "The remaining notes are on the crystal's structure and ground state.", "The crystal lies 24 meV per atom above another structure of this formula, one from the Materials Project in space group P4mm."]}, "run_times": {"this_property": ["r²SCAN single point with electric field gradients (10 atoms, 1,960 k-points): 37 s on 4 vCPUs (AMD EPYC).", "r²SCAN single point with electric field gradients on a coarser k-mesh as a check (10 atoms, 968 k-points): 70 s on 4 vCPUs (Intel Xeon).", "r²SCAN single point (10 atoms, 432 k-points): 43 s on 4 vCPUs (Intel Xeon).", "Together these used 10 vCPU-minutes."]}}